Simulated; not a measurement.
{"formula": "CdMnAl4Se8", "space_group": "P-4", "property": "altermagnetism and spin splitting", "method": {"name": "r²SCAN+rVV10", "program": "dft", "known_error": "Its classing of a given order agreed with a second analysis for all 137 antiferromagnets in our tests, so it is as sure as the calculated order and structure."}, "notes": ["These values belong to the calculated collinear order, which may well not be the real one, and another order would have others.", "In the calculated order, spins are opposed in half of the Mn–Mn pairs at 5.73 Å and in all at 8.10 Å. The real crystal's pattern can be another.", "The remaining notes are on the crystal's structure and ground state.", "Without a U, the gap in r²SCAN+rVV10 of a compound with moments on an open d shell can be several times too narrow.", "r²SCAN+rVV10 can choose the wrong magnetic order, or give one to a crystal that really has none."], "values": {"is_altermagnet": false, "largest_spin_moment_within_a_sphere_μB": 4.32}, "structure": {"cell": {"a": 5.725, "c": 10.726}, "sites": [["Cd", "1a", 0, 0, 0], ["Mn", "1d", 0.5, 0.5, 0.5], ["Al", "1b", 0, 0, 0.5], ["Al", "1c", 0.5, 0.5, 0], ["Al", "2g", 0, 0.5, 0.2517], ["Se", "4h", 0.2357, 0.2411, 0.6323], ["Se", "4h", 0.2632, 0.7269, 0.861]], "relaxed_in": "r²SCAN+rVV10", "starting_structure": "a calculated one, made by putting other elements into a structure from the Materials Project or the Crystallography Open Database and relaxing it with the learned potential PET-OMat"}, "ground_state": {"method": "r²SCAN+rVV10", "program": "dft", "energy_above_hull_meV_per_atom": 0, "magnetic_order": "antiferromagnetic"}, "notes_on_the_results": {"notes": ["It isn't an altermagnet, since a translation takes one spin's atoms to the other's, which makes the two spins' bands the same at every k-point. None of the orders that were searched is one."]}}